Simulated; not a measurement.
{"formula": "CeCo3B2", "space_group": "P6/mmm", "property": "relaxed structure and ground state", "method": {"name": "B3LYP", "program": "dft", "in_general": "The crystal is relaxed with density functional theory in a plane-wave PAW code, using B3LYP, a hybrid functional that was fitted to molecules, with a fifth of exact exchange, with spin. DFT starts from a learned potential's guess (PET-MAD or PET-OMat) where that lies near the starting structure, and from the starting structure too where the guess goes far. A few collinear magnetic orders are tried wherever a moment survives, and the relaxation keeps the starting symmetry unless such an order lowers it. All this is at 0 K, for perfectly ordered crystals, without zero-point energy, spin–orbit coupling, a Hubbard U or long-range dispersion forces. Here r²SCAN relaxes each crystal first and searches its magnetic orders. B3LYP then relaxes it again on a coarser k-mesh, and its energy is corrected to the usual mesh by the change that r²SCAN shows between the two. In HSE06, where we tested it, that leaves an error of about 2 meV per atom in an insulator, and up to 20 in a metal. Where both functionals give a crystal no moments and a gap of over 0.15 eV, and r²SCAN shows that the coarser mesh displaces its structure, that is corrected in the same way.", "caveats": ["Elemental Ce has several states of the f electrons in B3LYP, and we haven't checked that the lowest is found. So a formation energy is less sure than usual.", "The hcp Co that was compared keeps the crystal's symmetry. In our tests in HSE06, a state of its d orbitals with lower symmetry lay up to 0.11 eV per atom below that, though still above fcc Co."]}, "notes": ["Ce's 4f electrons are in the valence. Functionals often place such levels poorly, and we haven't tested B3LYP on them.", "B3LYP began from r²SCAN's result, and ran on a coarser k-mesh. Its energy is corrected to the usual mesh by the change that r²SCAN shows between the two, which in a metal leaves it uncertain by 5 to 20 meV per atom.", "The hcp Co that was compared keeps the crystal's symmetry. In our tests in HSE06, a state of its d orbitals with lower symmetry lay up to 0.11 eV per atom below that, though still above fcc Co.", "Elemental Ce has several states of the f electrons in B3LYP, and we haven't checked that the lowest is found. So a formation energy is less sure than usual."], "caution": "Some of these results are doubtful; see the notes after them.", "values": {"volume_Å3_per_atom": 11.68, "density_g_per_cm3": 8.02, "formation_energy_eV_per_atom": -0.219, "band_gap_eV": 0.0, "magnetic_order": "ferrimagnetic", "net_spin_moment_μB_per_formula_unit": 0.29, "largest_atomic_spin_moment_μB": 1.17}, "structure": {"cell": {"a": 5.25, "c": 2.937}, "sites": [["Ce", "1a", 0, 0, 0], ["Co", "3g", 0.5, 0, 0.5], ["B", "2c", "1/3", "2/3", 0]], "relaxed_in": "B3LYP", "starting_structure": "a measured one from the Crystallography Open Database", "before_relaxation": {"space_group": "P6/mmm", "cell": {"a": 5.061, "c": 3.038}, "sites": [["Ce", "1a", 0, 0, 0], ["Co", "3g", 0.5, 0, 0.5], ["B", "2c", "1/3", "2/3", 0]]}}, "measured": ["Measured at an unlisted temperature: a = 5.061 Å and c = 3.038 Å (Monatshefte für Chemie 104, 1623, 1973; COD 1510931). The relaxed volume is 4.0% larger."], "notes_on_the_results": {"notes": ["Relaxed CeCo₃B₂: space group P6/mmm, 6 atoms in the primitive cell, 11.68 Å³ per atom, 8.02 g/cm³", "Neighbours: Ce has 2 Ce at 2.94 Å, 12 Co at 3.01 Å and 6 B at 3.03 Å. Co has 4 B at 2.11 Å, 6 Co (4 at 2.62 and 2 at 2.94 Å) and 4 Ce at 3.01 Å. B has 6 Co at 2.11 Å and 3 Ce at 3.03 Å [BCo₆Ce₃ tricapped trigonal prism].", "Formation energy: −0.219 eV per atom, from double hcp Ce (space group P6_3/mmc, ferromagnetic in the lowest state that our search found in B3LYP; B3LYP puts this form 18 meV per atom lower than fcc Ce), ferromagnetic fcc Co (space group Fm-3m; B3LYP puts this form 191 meV per atom lower than hcp Co) and α-rhombohedral B (space group R-3m).", "Magnetism: ferrimagnetic, with a net moment of 0.29 μB per formula unit (μ₀M = 0.049 T). Co spins are opposed in 2/3 of the Co–Co pairs at 2.62 Å and in none at 2.94 Å. The moments within atomic spheres, whose radii are about 0.4 of each atom's shortest bond and so grow with it, are Ce 0.96; Co 1.17 and −1.11; B 0.03 μB. This order is the lowest that a search in r²SCAN found from 13 collinear starts. In r²SCAN itself, the best order with opposed spins lies 24 meV per Ce or Co atom below parallel spins.", "The d or f electrons can settle in several states. Started with a U on them, they end 23 meV per atom lower than from the usual start, before B3LYP moves any atom, and that state is given. The U itself isn't in the result. In a magnetic alloy or element, B3LYP has several states of the d orbitals, and one of lower symmetry may lie below this one. In our tests in HSE06 one did in four of eight such metals, by 0.04 to 0.21 eV per atom.", "This state strains the crystal by up to 0.9%, which is averaged out in the structure above.", "r²SCAN had relaxed the crystal to 10.98 Å³ per atom.", "Band gap (B3LYP): none, so it is a metal."], "on_the_method": {"caveats": ["The U itself isn't in the result. In a magnetic alloy or element, B3LYP has several states of the d orbitals, and one of lower symmetry may lie below this one. In our tests in HSE06 one did in four of eight such metals, by 0.04 to 0.21 eV per atom."]}}, "run_times": {"this_calculation": ["r²SCAN single point, 25 runs: from 10 s (6 atoms, 588 k-points, spin-polarised, light settings) to 2.5 min (12 atoms, 288 k-points, spin-polarised, light settings) on 4 vCPUs, summing to 19 min.", "r²SCAN single point, 3 runs (spin-polarised): from 75 s (12 atoms, 288 k-points, light settings) to 1.7 min (12 atoms, 850 k-points) on 16 vCPUs (Intel Xeon), summing to 4.5 min.", "r²SCAN relaxation (6 atoms, 768 k-points, 6 steps): 47 s on 4 vCPUs (Intel Xeon).", "r²SCAN relaxation, 2 runs (spin-polarised): 88 s (6 atoms, 832 k-points, 8 steps) and 1.8 min (12 atoms, 270 k-points, 7 steps) on 16 vCPUs.", "B3LYP single point, 5 runs (6 atoms, 225 k-points): from 23 s to 15 min (spin-polarised) on 16 vCPUs, summing to 24 min.", "PBEsol+U single point, 5 runs (6 atoms, 45 k-points, spin-polarised): 3 to 12 s each on 4 vCPUs (AMD EPYC), summing to 33 s.", "PBEsol+U search for the lowest filling of the orbitals, 2 runs (6 atoms, 45 k-points, spin-polarised, light settings): 11 to 13 s each on 4 vCPUs.", "B3LYP relaxation, 2 runs (6 atoms, 225 k-points, spin-polarised): 6.5 min (5 steps) and 29 min (7 steps) on 16 vCPUs.", "Together these used 19 vCPU-hours."]}}